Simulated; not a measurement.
{"formula": "Li2Te", "space_group": "Fm-3m", "property": "relaxed structure and ground state", "method": {"name": "PBEsol", "program": "dft", "in_general": "The crystal is relaxed with density functional theory in a plane-wave PAW code, using PBEsol, a GGA functional, with spin. DFT starts from a learned potential's guess (PET-MAD or PET-OMat) where that lies near the starting structure, and from the starting structure too where the guess goes far. A few collinear magnetic orders are tried wherever a moment survives, and the relaxation keeps the starting symmetry unless such an order lowers it. All this is at 0 K, for perfectly ordered crystals, without zero-point energy, spin–orbit coupling, a Hubbard U or long-range dispersion forces.", "caveats": ["Spin–orbit coupling, which is left out, may narrow this gap. In our tests on 257 tellurides, pooled over methods from PBE and r²SCAN to hybrids and G₀W₀, it took 0.2 eV off the gap in the median, and up to 0.6."]}, "structure": {"cell": {"a": 6.445}, "sites": [["Li", "8c", 0.25, 0.25, 0.25], ["Te", "4a", 0, 0, 0]], "relaxed_in": "PBEsol", "starting_structure": "a measured one from the Crystallography Open Database", "before_relaxation": {"space_group": "Fm-3m", "cell": {"a": 6.504}, "sites": [["Li", "8c", 0.25, 0.25, 0.25], ["Te", "4a", 0, 0, 0]]}}, "values": {"volume_Å3_per_atom": 22.3, "density_g_per_cm3": 3.51, "formation_energy_eV_per_atom": -1.028, "band_gap_eV": 2.35, "least_direct_gap_eV": 3.14, "magnetic_order": "none"}, "measured": ["Measured at an unlisted temperature: a = 6.504 Å (Zintl et al., Zeitschrift für Elektrochemie und angewandte physikalische Chemie 40, 588, 1934; COD 1010875). Cells that old were often given in kX units, and so may be 0.2% too short. The relaxed volume is 2.7% smaller."], "notes_on_the_results": {"notes": ["Relaxed Li₂Te: space group Fm-3m, 3 atoms in the primitive cell, 22.30 Å³ per atom, 3.51 g/cm³", "Neighbours: Li has 4 Te at 2.79 Å [LiTe₄ tetrahedron]. Te has 8 Li at 2.79 Å [TeLi₈ cube]. The shortest Li–Li distance is 3.22 Å.", "Formation energy: −1.028 eV per atom, from bcc Li (space group Im-3m) and trigonal Te (space group P3_121).", "Magnetism: no moments survive from a start with parallel spins.", "Band gap (PBEsol): 2.35 eV, indirect, from Γ to X. The least direct gap is 3.14 eV, at Γ. Spin–orbit coupling, which is left out, may narrow this gap. In our tests on 257 tellurides, pooled over methods from PBE and r²SCAN to hybrids and G₀W₀, it took 0.2 eV off the gap in the median, and up to 0.6."]}, "run_times": {"this_calculation": ["PBEsol single point, 2 runs (3 atoms): 4 s (5×5×5 k-mesh, spin-polarised) and 4 s (8×8×8 k-mesh) on 4 vCPUs.", "PBEsol relaxation (3 atoms, 5×5×5 k-mesh, 5 steps): 5 s on 4 vCPUs (AMD EPYC).", "PBEsol single point with band energies, 3 runs (3 atoms, 5×5×5 k-mesh): from 4 s (bands at 47 k-points) to 4 s (bands at 6 k-points) on 4 vCPUs (AMD EPYC), summing to 12 s.", "Together these used 1.7 vCPU-minutes."]}}